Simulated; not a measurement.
{"formula": "SrCaGe2O6", "space_group": "C2/c", "property": "Bader charges", "method": {"name": "r²SCAN, with Bader's analysis of the density", "program": "our DFT code", "known_error": "In our tests on over 100 crystals, our DFT code's and VASP's mean charges of an element differed by 0.01 e in the median, and by about 0.3 e at most, in perchlorates, where our DFT code's match a calculation with all the electrons."}, "notes": ["A Bader charge is not an oxidation state: in a salt it's usually smaller, and in an alloy it also counts how the atoms share the space.", "Our own script averages the atoms' charges, and gives any maximum of the density on a bond between two like atoms of a non-metal or metalloid to those atoms.", "The remaining notes are on the crystal's structure and ground state.", "The gap in r²SCAN is typically 20 to 30% too narrow, by our tests."], "structure": {"cell": {"a": 10.411, "b": 10.349, "c": 5.386, "beta": 98.54}, "sites": [["Sr", "4e", 0, 0.1025, 0.25], ["Ca", "4e", 0, 0.6972, 0.25], ["Ge", "8f", 0.2086, 0.4114, 0.273], ["O", "8f", 0.1213, 0.2848, 0.1356], ["O", "8f", 0.1241, 0.1035, 0.6796], ["O", "8f", 0.1575, 0.4486, 0.575]], "relaxed_in": "r²SCAN", "starting_structure": "a calculated one from the Alexandria database"}, "values": {"mean_charges_e": {"Sr": 1.63, "Ca": 1.65, "Ge": 2.43, "O": -1.36}, "mean_basin_volumes_Å3": {"Sr": 16.2, "Ca": 12.5, "Ge": 8.3, "O": 16.3}}, "ground_state": {"method": "r²SCAN", "program": "our DFT code", "energy_above_hull_meV_per_atom": 63, "magnetic_order": "none"}, "run_times": {"this_property": ["Our DFT code, r²SCAN single point with Bader charges (20 atoms, 144 k-points): 11 s on 16 vCPUs (AMD EPYC)."]}}